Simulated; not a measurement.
{"formula": "YAuIn2", "space_group": "P4/mmm", "property": "Bader charges", "method": {"name": "r²SCAN, with Bader's analysis of the density", "program": "our DFT code", "known_error": "In our tests on over 100 crystals, our DFT code's and VASP's mean charges of an element differed by 0.01 e in the median, and by about 0.3 e at most, in perchlorates, where our DFT code's match a calculation with all the electrons."}, "notes": ["A Bader charge is not an oxidation state: in a salt it's usually smaller, and in an alloy it also counts how the atoms share the space.", "Our own script averages the atoms' charges, and gives any maximum of the density on a bond between two like atoms of a non-metal or metalloid to those atoms.", "Electrons between the atoms, as in an electride, count as an atom's unless the density has a maximum there.", "The values leave out spin–orbit coupling."], "caution": "The crystal's structure or ground state is in some doubt; see the notes after the results.", "values": {"mean_charges_e": {"Y": 1.6, "Au": -1.21, "In": -0.19}, "mean_basin_volumes_Å3": {"Y": 15.9, "Au": 27.6, "In": 23.7}}, "structure": {"cell": {"a": 4.463, "c": 4.558}, "sites": [["Y", "1a", 0, 0, 0], ["Au", "1c", 0.5, 0.5, 0], ["In", "2e", 0, 0.5, 0.5]], "relaxed_in": "r²SCAN", "starting_structure": "a calculated one from the Alexandria database"}, "ground_state": {"method": "r²SCAN", "program": "our DFT code", "energy_above_hull_meV_per_atom": 96, "magnetic_order": "none"}, "notes_on_the_results": {"notes": ["The remaining notes are on the crystal's structure and ground state.", "Another structure of this formula, one from Alexandria in space group I4/mmm, lies 62 meV per atom below the crystal."]}, "run_times": {"this_property": ["Our DFT code, r²SCAN single point with Bader charges (4 atoms, 2,304 k-points): 35 s on 4 vCPUs (Intel Xeon)."]}}